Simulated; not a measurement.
{"formula": "BaMo3O10", "space_group": "P2_1/c", "property": "refractive index and optical absorption", "method": {"name": "r²SCAN by independent particles, moved to HSE06's gap, without excitons, local fields, phonons or spin–orbit coupling", "program": "dft", "known_error": "In our tests on 54 crystals with direct gaps over 1.2 eV, it missed the refractive index measured below the gap by 3% on average, while Abbe numbers were about a quarter too high, and absorption near the edge was often only half the measured."}, "notes": ["The onsets share the error of HSE06's gap. In our tests on 25 oxides of early transition metals to which it gave 2 to 4 eV, HSE06 missed the measured gap, mostly an edge of absorption, by 0.4 eV on average, and was usually too wide.", "The remaining notes are on the crystal's structure and ground state.", "The gap in r²SCAN is typically 20 to 30% too narrow, by our tests."], "values": {"refractive_index_at_long_wavelengths": 2.2, "electronic_permittivity": 4.83, "refractive_index_at_589_nm": 2.28, "refractive_index_at_589_nm_by_polarisation": {"perpendicular to the bc plane": 2.24, "along b": 2.27, "along c": 2.32}, "birefringence_at_long_wavelengths": 0.075, "birefringence_at_589_nm": 0.085, "abbe_number": 20, "onset_of_direct_absorption_at_1_per_μm_eV": 3.95, "onset_above_band_gap_eV": 0.19, "onset_of_direct_absorption_at_10_per_μm_eV": 4.51, "direct_absorption_at_589_nm_per_μm": 0, "efficiency_of_an_ideal_solar_cell_0.5_μm_thick_by_direct_absorption_percent": 0.1}, "structure": {"cell": {"a": 7.064, "b": 7.571, "c": 15.137, "beta": 106.35}, "sites": [["Ba", "4e", 0.1779, 0.1278, 0.3165], ["Mo", "4e", 0.2818, 0.137, 0.6002], ["Mo", "4e", 0.3296, 0.6473, 0.6348], ["Mo", "4e", 0.3479, 0.6276, 0.4148], ["O", "4e", 0.1069, 0.1468, 0.6607], ["O", "4e", 0.111, 0.6113, 0.6617], ["O", "4e", 0.1466, 0.1297, 0.4877], ["O", "4e", 0.189, 0.6152, 0.3066], ["O", "4e", 0.1961, 0.6359, 0.4909], ["O", "4e", 0.3439, 0.6128, 0.1195], ["O", "4e", 0.3663, 0.1205, 0.1149], ["O", "4e", 0.4332, 0.6394, 0.9157], ["O", "4e", 0.4318, 0.1128, 0.929], ["O", "4e", 0.4954, 0.135, 0.7577]], "relaxed_in": "r²SCAN", "starting_structure": "a calculated one from the Alexandria database"}, "ground_state": {"method": "r²SCAN", "program": "dft", "energy_above_hull_meV_per_atom": 6, "magnetic_order": "none"}, "notes_on_the_results": {"notes": ["Every transition is moved up by 1.01 eV, which makes the least direct gap 3.81 eV, as in HSE06. The band gap in HSE06 is 3.76 eV, and without phonons nothing is absorbed between the two.", "The transition across r²SCAN's least direct gap, at Γ, is forbidden or nearly so: its Kane energy 2|p|²/m is under 0.01 eV. The first transition at that point whose mean Kane energy is 1 eV or more lies 0.94 eV higher.", "Some polarisation reaches 1 per μm at 3.93 eV, and at 4.21 eV all of them do, a spread of 0.29 eV. The first polarisation lies at 31° from a and the last at 42° from a, 73° apart.", "Up to 11 eV, the mean ε₂, smoothed by 0.1 eV, has peaks of 8.1 at 6.3 eV and 5.6 at 9.7 eV."]}, "run_times": {"this_property": ["HSE06 single point with band energies (56 atoms, 18 k-points, bands at 6 k-points): 63 s on 32 vCPUs (AMD EPYC).", "r²SCAN single point with independent-particle optics (56 atoms, 24 k-points, 12-point k-mesh for the optics, 470 bands, k·p interpolation between the k-points): 1.8 min on 16 vCPUs (AMD EPYC).", "r²SCAN single point with independent-particle optics (56 atoms, 24 k-points, 1 k-point for the optics, 167 empty bands): 40 s on 16 vCPUs (AMD EPYC).", "Together these used 73 vCPU-minutes."]}}